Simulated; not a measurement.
{"formula": "ZrOs", "space_group": "Pm-3m", "property": "relaxed structure and formation energy", "method": {"name": "r²SCAN", "program": "our DFT code", "known_error": "On alloys and other crystals with few anions or none in our tests, it missed measured formation enthalpies by 0.05 eV per atom and volumes by 1.5% on average."}, "notes": ["A learned potential took the relaxation's first steps, and DFT finished it. No distortion of lower symmetry was looked for, except any that an order of spins or orbitals brings, so the crystal may be unstable against one.", "The values with spin–orbit coupling rest on a further run, with no atom moved. All the others leave it out. In our tests on six compounds, our DFT code and VASP differed by 0.01 eV per atom on average in the coupling's effect on the formation energy.", "The hull is built from a list of measured and predicted phases of these elements, in the same method. Most of those were relaxed by a learned potential and then loosely by DFT, which in a few left the potential's cell as it was.", "In our tests the cohesive energies of 22 transition metals missed by 0.4 eV per atom on average, and a compound carries its elements' errors in proportion.", "The states at the Fermi level are averaged over about 0.1 eV.", "The formation energy is relative to ω-Zr (lower in r²SCAN than its usual form) and hcp Os.", "Our list of phases has no other structure of this formula, so none was compared."], "structure": {"cell": {"a": 3.273}, "sites": [["Zr", "1a", 0, 0, 0], ["Os", "1b", 0.5, 0.5, 0.5]], "relaxed_in": "r²SCAN", "before_relaxation": {"source": "a measured one from the Crystallography Open Database", "space_group": "Pm-3m", "cell": {"a": 3.263}, "sites": [["Zr", "1a", 0, 0, 0], ["Os", "1b", 0.5, 0.5, 0.5]]}}, "values": {"formation_energy_eV_per_atom": -0.625, "energy_above_hull_meV_per_atom": 0, "cohesive_energy_eV_per_atom": 7.53, "band_gap_eV": 0.0, "states_at_fermi_level_per_eV_per_atom": 0.18, "unenhanced_sommerfeld_coefficient_mJ_per_K2_per_mol_of_atoms": 0.42, "density_g_per_cm3": 13.33, "volume_Å3_per_atom": 17.53, "magnetic_order": "none", "formation_energy_with_spin_orbit_eV_per_atom": -0.614, "band_gap_with_spin_orbit_eV": 0.0, "states_at_fermi_level_with_spin_orbit_per_eV_per_atom": 0.18, "dimensions_of_bonding": 3, "is_polar": false, "nearest_neighbours_Å": {"Zr–Os": 2.83}, "neighbours": {"Zr": "8 Os at 2.83 Å and 6 Zr at 3.27 Å", "Os": "8 Zr at 2.83 Å and 6 Os at 3.27 Å"}, "lowest_mixture_of_other_formulas": [{"formula": "Zr6Os5", "space_group": "Immm", "share_of_atoms": 0.786, "formation_energy_eV_per_atom": -0.534, "structure_is_from": "Alexandria"}, {"formula": "ZrOs2", "space_group": "P6_3/mmc", "share_of_atoms": 0.214, "formation_energy_eV_per_atom": -0.427, "structure_is_from": "the Materials Project"}], "energy_above_that_mixture_meV_per_atom": -114}, "measured": ["Measured at an unlisted temperature: a = 3.263 Å (Transactions of the Metallurgical Society of AIME 215, 283, 1959; COD 1523503). The relaxed volume is 0.9% larger.", "Measured: band gap 0 eV (a metal, no gap).", "Measured: volume 17.37 Å³/atom (diffraction)."], "notes_on_the_results": {"notes": ["The relaxed crystal is itself among the listed phases, one from the Materials Project, and the Materials Project or the COD lists a sample in its space group.", "No lower state came from starting with parallel spins.", "Its electrons could fill whole bands, but these overlap the next by at least 1.60 eV."]}, "run_times": {"relaxation_and_ground_state": ["Our DFT code, r²SCAN single point, 4 runs (2 atoms): from 2 s (1,458 k-points, light settings) to 7 s (1,458 k-points, spin-polarised, light settings) on 4 vCPUs, summing to 17 s.", "Our DFT code, r²SCAN relaxation, 2 runs (2 atoms, 4 steps): 6 s (2,916 k-points) and 21 s (5,488 k-points) on 4 vCPUs (Intel Xeon).", "Our DFT code, r²SCAN single point with band energies (2 atoms, 1,372 k-points, bands at 204 k-points): 3 s on 4 vCPUs (AMD EPYC).", "Our DFT code, r²SCAN single point with density of states (2 atoms, 4,000 k-points): 10 s on 4 vCPUs (Intel Xeon).", "Our DFT code, r²SCAN+SOC single point with density of states (2 atoms, 4,000 k-points): 16 s on 4 vCPUs (AMD EPYC).", "Together these used 4.9 vCPU-minutes."]}}